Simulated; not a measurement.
{"formula": "K2NaAgCl4", "space_group": "Imma", "property": "Bader charges", "method": {"name": "r²SCAN+rVV10, with Bader's analysis of the density", "program": "our DFT code", "known_error": "In our tests on over 100 crystals, our DFT code's and VASP's mean charges of an element differed by 0.01 e in the median, and by about 0.3 e at most, in perchlorates, where our DFT code's match a calculation with all the electrons."}, "notes": ["A Bader charge is not an oxidation state: in a salt it's usually smaller, and in an alloy it also counts how the atoms share the space.", "Our own script averages the atoms' charges, and gives any maximum of the density on a bond between two like atoms of a non-metal or metalloid to those atoms.", "The remaining notes are on the crystal's structure and ground state.", "r²SCAN+rVV10 puts Cu's and Ag's filled d levels too high, so such a compound's gap is typically 1 to 2 eV too narrow, and can close."], "structure": {"cell": {"a": 8.211, "b": 8.364, "c": 11.745}, "sites": [["K", "4a", 0, 0, 0], ["K", "4c", 0.25, 0.25, 0.25], ["Na", "4d", 0.25, 0.25, 0.75], ["Ag", "4b", 0, 0, 0.5], ["Cl", "8h", 0, 0.0196, 0.74], ["Cl", "8i", 0.2278, 0.25, 0.5096]], "relaxed_in": "r²SCAN+rVV10", "starting_structure": "a calculated one from the Alexandria database"}, "values": {"mean_charges_e": {"K": 0.84, "Na": 0.88, "Ag": 0.61, "Cl": -0.79}, "mean_basin_volumes_Å3": {"K": 20.2, "Na": 9.3, "Ag": 20.7, "Cl": 32.8}}, "ground_state": {"method": "r²SCAN+rVV10", "program": "our DFT code", "energy_above_hull_meV_per_atom": 27, "magnetic_order": "none"}, "run_times": {"this_property": ["Our DFT code, r²SCAN+rVV10 single point with Bader charges (16 atoms, 5×5×5 k-mesh): 6 s on 16 vCPUs (AMD EPYC)."]}}